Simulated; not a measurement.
{"formula": "C8H22I4N2Pb", "space_group": "P2_1/c", "property": "band gap", "method": {"name": "HSE06, without phonons or spin–orbit coupling, but for the values that name the coupling", "program": "dft", "known_error": "In our tests on ten halides of Tl or Pb, HSE06 without spin–orbit coupling missed the measured gap by 0.3 eV on average, either way."}, "notes": ["The change that spin–orbit coupling makes to the gap is from HSE06 made self-consistent with it.", "HSE06's band edges weren't searched for again with the coupling, so its gap with that may really be narrower.", "If this is a halide perovskite, its gap with the coupling is far too narrow: in our tests by 0.5 eV with germanium, and in static cubic cells by 1.1 to 2.1 with tin and 1.5 with lead."], "caution": "The crystal's structure or ground state is in some doubt; see the notes after the results.", "values": {"band_gap_eV": 2.83, "gap_type": "direct", "valence_top_at": "Γ", "conduction_bottom_at": "Γ", "least_direct_gap_eV": 2.83, "band_gap_with_spin_orbit_eV": 2.04, "least_direct_gap_with_spin_orbit_eV": 2.04}, "structure": {"cell": {"a": 13.538, "b": 8.207, "c": 9.015, "beta": 106.07}, "sites": [["N", "4e", 0.2051, 0.0134, 0.4968], ["H", "4e", 0.1465, 0.5349, 0.0355], ["H", "4e", 0.185, 0.4911, 0.878], ["H", "4e", 0.212, 0.1353, 0.5278], ["H", "4e", 0.2882, 0.7045, 0.0404], ["H", "4e", 0.2855, 0.5815, 0.2937], ["H", "4e", 0.3576, 0.5332, 0.0024], ["H", "4e", 0.3501, 0.0909, 0.7528], ["H", "4e", 0.4358, 0.7564, 0.2908], ["H", "4e", 0.4318, 0.6299, 0.5415], ["H", "4e", 0.4431, 0.1632, 0.9745], ["H", "4e", 0.502, 0.5861, 0.2492], ["Pb", "2a", 0, 0, 0], ["C", "4e", 0.3037, 0.5752, 0.0647], ["C", "4e", 0.3426, 0.541, 0.2361], ["C", "4e", 0.4452, 0.6245, 0.3087], ["C", "4e", 0.4875, 0.5896, 0.4812], ["I", "4e", 0.0458, 0.6808, 0.2102], ["I", "4e", 0.2421, 0.0702, 0.1247]], "relaxed_in": "r²SCAN+rVV10", "starting_structure": "a measured one from the Crystallography Open Database"}, "ground_state": {"method": "r²SCAN+rVV10", "program": "dft", "energy_above_hull_meV_per_atom": 44, "band_gap_eV": 2.52, "band_gap_with_spin_orbit_eV": 1.77, "magnetic_order": "none"}, "notes_on_the_results": {"notes": ["The remaining notes are on the crystal's structure and ground state.", "The ground state's band edges weren't searched for again with spin–orbit coupling, so its gap with that may be too wide."]}, "run_times": {"this_property": ["HSE06 single point with band energies (74 atoms, 8 k-points, bands at 4 k-points): 44 s on 32 vCPUs (AMD EPYC).", "HSE06 single point (74 atoms, 6 k-points): 29 s on 32 vCPUs (AMD EPYC).", "HSE06+SOC single point (74 atoms, 6 k-points): 1.8 min on 32 vCPUs (AMD EPYC).", "Together these used 96 vCPU-minutes."]}}